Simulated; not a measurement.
{"step": "CH3C(C)NCCHN* → CH3C(C)NC* + HCN*", "covered_by": "AlCl*, 3 in the cell, or 3.3 a nm²", "face": "CoAl(110)", "about": "Part of a network of reactions for the thermal atomic layer deposition of CoAl on itself. The slab was cut from the crystal at rev-vdW-DF2's lattice (a = 2.839 Å), and is 6.2 Å thick, with its lowest 50% of atoms held and Al and Co outermost. It's the face that NiAl and RhAl have lowest in rev-vdW-DF2, and its surface energy is 5% above that of CoAl's own lowest, (210), at the middle of the film's range of chemical potentials. In rev-vdW-DF2's tests of this slab with Cl, CO and an adatom, a finer k-mesh than the energies' moved an energy of adsorption by up to 0.02 eV (0.8%), a wider cell (where the site was the same) by 0.006 eV (0.3%), and more held layers by 0.04 eV (1.9%), where the percentages are of those energies' mean size. The clean slab has no moment in rev-vdW-DF2, but r²SCAN+rVV10 has a magnetic state that is 41 meV an atom lower, which isn't used.", "method": "Plane-wave PAW DFT in our DFT code. rev-vdW-DF2 made the structures and vibrations, from starts that learned potentials proposed, and r²SCAN+rVV10, optB88-vdW and RPBE are single points on those structures. optB88-vdW is close kin to rev-vdW-DF2, so their agreement shows little. RPBE has no dispersion, so it binds large fragments too weakly, to the slab and to each other. A star marks what is adsorbed. Energies are electronic, with no zero-point energy unless they say so. PET-MAD ran with D3 dispersion. The slab is Al32Co32, with its lowest 32 atoms held, in a cell of 0.91 nm² by 25 Å, with a dipole correction. Its k-mesh is 2×2 shifted for structures and 3×3 shifted for energies, which are extrapolated from a Gaussian smearing of 0.2 eV. Each energy had a search for lower electronic states. rev-vdW-DF2's also tested for a magnet, and the other methods have spin only where it found one. In a bond or a structure the slab's atoms are marked (s) and the layer's (l), and z is from the slab's highest atom under the layer alone. Atoms count as bonded within 1.22 times the sum of their covalent radii plus 0.1 Å, and hollows of different stacking aren't told apart. Wavenumbers are with the slab held still, so by the reduced mass the stretch of a bond to one of its atoms is too low, by up to about half where that atom is much the lighter. The layer is held still too, so the stretch of a heavy atom's bond to one of its light atoms can be several times too low. The layer's copies are spectators, and whatever the equation names is added to them. Every structure has that same count, which stay whole on the slab but are arranged anew, and its energy is taken against the layer alone, as its own search arranged it, which needn't be the lowest way. What is added can squeeze the spectators into the rest of a small cell, which can cost more than on a wide face at this coverage. Only a metal atom that is added, bare or in a complex, may bond to spectators, and not if one of its ligands is their like. Any other bond to one counts as another species, and so as another step. Whether such a layer would form, or last at a process's temperature, isn't tested here. Each reactant and product is at its lowest found, in a cell of its own with the whole layer.", "the_layer_alone_in_rev-vdW-DF2": {"copies_by_their_bonds": {"Al to 2 Al and 2 Co": 3}}, "search": "The learned potential PET-MAD began 18 scans and 40 guesses with the bonds half made, tried tops in 112 further arrangements of the spectators, and refined the lowest. DFT tried 3 of its lowest paths, and a lower one may exist. Moves between sites, of the spectators too, are taken to be faster than the step.", "known_errors": ["Against 15 barriers of small molecules on Ru, Rh, Ir and NiAl, derived from measurements (three are those of functionals that match molecular beams, one of them RPBE), the mean absolute error was 0.41 eV (46% of the mean size) in rev-vdW-DF2, 0.50 (55%) in r²SCAN+rVV10, 0.35 (39%) in optB88-vdW and 0.16 (18%) in RPBE. On average rev-vdW-DF2 put the 7 from the gas 0.56 eV (77%) too low, the 5 splittings on the surface 0.29 eV (31%) too low and the 3 recombinations 0.28 eV (22%) too high. In rev-vdW-DF2, 29 differences between them of over 0.2 eV (0.87 on average) were 58% off, and 86% had the right sign. So rev-vdW-DF2 missed our pass mark (0.2 eV and 25%, with differences under 50% off and 85% right in sign). RPBE met it. Trends between faces are barely tested. No measured case had a halogen, a precursor or a large ligand, or was on Mo or a silicide.", "That check is of clean faces. Among spectators only two values were checked, water's binding among O on Ru and CO's barrier to burning among O on Rh (with 0.44 of a layer, against the measured 0.5), and the mean absolute error was 0.18 eV (20% of the mean size) in rev-vdW-DF2, 0.33 (37%) in r²SCAN+rVV10, 0.18 (21%) in optB88-vdW and 0.27 (30%) in RPBE. These are too few for a pass.", "A lower arrangement may exist. A fragment that is no step's reactant has seldom had such a start.", "Of 161 random states and tops on covered faces, a search twice as long from another seed found one lower by over 0.1 eV for 29 (18%), by 1.12 eV at most, and only a higher one for 25. It found one for 1 of the 2 that had none.", "In 14 random cases with no spin in the narrower cells, VASP's r²SCAN+rVV10 gave the saddles' heights over their two ends within 0.008 eV of this program's on average (1.0% of their mean size), and 0.04 eV at worst."], "outcome": "The top is a saddle that was converged on DFT's forces, with a negative curvature along its mode. DFT relaxations from its two sides gave the structures before and after it. Those could stop at 0.05 eV/Å, so either may be a shelf and no true minimum.", "top_above_the_reactants_eV": {"covered": {"rev-vdW-DF2": 1.31, "r²SCAN+rVV10": 1.35, "optB88-vdW": 1.37, "RPBE": 1.21, "range": "0.16 eV, 12% of their mean size (0.06 eV without RPBE)"}, "clean": {"rev-vdW-DF2": 1.28, "r²SCAN+rVV10": 1.28, "optB88-vdW": 1.38, "RPBE": 1.17}}, "top_above_the_products_eV": {"covered": {"rev-vdW-DF2": 2.12, "r²SCAN+rVV10": 2.4, "optB88-vdW": 2.08, "RPBE": 2.06, "range": "0.34 eV, 16% of their mean size (0.32 eV without RPBE)"}, "clean": {"rev-vdW-DF2": 1.72, "r²SCAN+rVV10": 1.88, "optB88-vdW": 1.72, "RPBE": 1.69}}, "reaction_energy_eV": {"covered": {"rev-vdW-DF2": -0.8, "r²SCAN+rVV10": -1.05, "optB88-vdW": -0.71, "RPBE": -0.85, "range": "0.34 eV, 40% of their mean size (0.34 eV without RPBE)", "signs": "agree"}, "clean": {"rev-vdW-DF2": -0.44, "r²SCAN+rVV10": -0.6, "optB88-vdW": -0.35, "RPBE": -0.53}}, "rise_of_the_top_from_the_clean_face_eV": {"rev-vdW-DF2": -0.01, "r²SCAN+rVV10": -0.11, "optB88-vdW": -0.05, "RPBE": 0.26, "range": "0.37 eV, 344% of their mean size (0.10 eV without RPBE)", "signs": "differ, but only by RPBE's"}, "rates": {"about": "By transition-state theory, at kT/h over the highest in free energy of the top and the two sides, with no tunnelling, diffusion or count of equivalent paths. Where two fragments meet, a constant is per site, and is to be multiplied by both coverages. The adsorbate's atoms vibrate harmonically on a rigid slab, with imaginary modes and those under 50 cm⁻¹ raised to that, which understates the entropy of what is loosely bound. They leave out the layer's own vibrations and the entropy of its arrangements.", "°C": [200, 300, 400], "forward": {"rev-vdW-DF2_zero_point_change_to_the_top_eV": -0.13, "rev-vdW-DF2_prefactor_over_the_top_at_300_°C_per_s": "3.4e+13", "log10_rate_constant_per_s": {"rev-vdW-DF2": [0.8, 3.1, 4.7], "r²SCAN+rVV10": [0.4, 2.8, 4.5], "optB88-vdW": [0.2, 2.6, 4.3], "RPBE": [1.9, 4.0, 5.5], "range": [1.7, 1.4, 1.2], "range_without_RPBE": [0.6, 0.5, 0.4]}}, "backward": {"rev-vdW-DF2_zero_point_change_to_the_top_eV": -0.04, "rev-vdW-DF2_prefactor_over_the_top_at_300_°C_per_s": "5.6e+12", "log10_rate_constant_per_s": {"rev-vdW-DF2": [-9.5, -5.6, -2.8], "r²SCAN+rVV10": [-12.4, -8.0, -4.9], "optB88-vdW": [-9.1, -5.2, -2.5], "RPBE": [-8.8, -5.0, -2.4], "range": [3.6, 3.0, 2.5], "range_without_RPBE": [3.3, 2.8, 2.4]}}}, "in_rev-vdW-DF2": {"apart": {"CH3C(C)NCCHN*": "C to 1 Al and 2 Co; C to 1 Co (×2); N to 2 Al and 1 Co", "HCN*": "C to 1 Al and 2 Co; N to 1 Al and 2 Co", "CH3C(C)NC*": "C to 2 Al and 2 Co (×2)"}, "along_the_path": {"before": {"eV_against_the_top_on_the_structures_mesh": -1.05, "parting_C8–C9_Å": 1.46, "bonded": "C to 2 Al and 2 Co; C to 1 Al and 1 Co; C to 1 Co; N to 1 Al and 2 Co"}, "top": {"eV_against_the_top_on_the_structures_mesh": 0.0, "parting_C8–C9_Å": 1.92, "bonded": "C to 2 Al and 2 Co; C to 1 Al and 2 Co; C to 1 Co; N to 1 Al and 2 Co"}, "after": {"eV_against_the_top_on_the_structures_mesh": -1.49, "parting_C8–C9_Å": 3.11, "bonded": "C to 2 Al and 2 Co; C to 1 Al and 2 Co (×2); N to 1 Al and 2 Co"}}, "at_the_top": {"bonds_to_the_slab_Å": {"C1–Co(s)": [1.87, 1.93], "C1–Al(s)": [2.19, 2.48], "C8–Co(s)": [1.99, 2.03], "C8–Al(s)": [2.23], "C9–Co(s)": [1.89], "N11–Al(s)": [1.9], "N11–Co(s)": [2.0, 2.16]}, "own_bonds_Å": {"C1–C2": 1.42, "C2–C3": 1.5, "C2–N7": 1.37, "N7–C8": 1.32, "C8–C9": 1.92, "C9–N11": 1.31}, "bader_charge_e": -2.47, "bader_charges_e": {"C1": -0.92, "C2": 0.42, "C3": 0.03, "N7": -1.09, "C8": -0.14, "C9": 0.43, "N11": -1.44}, "work_function_eV": {"the_layer_alone": 5.8, "with_it": 5.34}, "moment_of_the_cell_μB": 1.57, "wavenumbers_cm-1": "527i 68 120 156 162 226 236 269 307 330 372 389 403 533 541 556 633 687 913 983 996 1086 1215 1247 1294 1330 1353 1418 1431 2930 2993 3006 3029", "to_the_nearest_spectators_Å": ["C8–Al(l) 3.74", "C2–Al(l) 3.87", "N11–Al(l) 4.15"], "structure_Å": "C1 0.00 0.00 1.09; C2 0.48 0.40 2.36; C3 0.12 -0.28 3.64; H4 1.01 -0.41 4.29; H5 -0.33 -1.26 3.45; H6 -0.61 0.33 4.20; N7 1.29 1.51 2.40; C8 1.65 2.03 1.24; C9 2.49 3.70 1.68; H10 2.01 4.01 2.62; N11 3.63 4.10 1.20; Al(s) -1.90 1.17 0.01; Al(s) 1.42 -1.18 -0.08; Co(s) 0.62 1.19 -0.29; Co(s) -0.94 -1.02 -0.16; Al(s) 3.08 1.07 -0.18; Co(s) 2.10 3.38 -0.14; Al(s) 4.87 3.28 0.02; Co(s) 3.75 5.59 -0.13; Al(l) 4.85 0.16 1.74; Al(l) 3.09 -2.41 1.82; Al(l) 7.74 4.41 1.73"}}, "doubts": ["Some of these results are doubtful; see the notes after them."], "notes_on_the_results": {"doubts": ["CH3C(C)NC* on the clean face has a moment, but r²SCAN+rVV10 would make the whole slab a magnet. So that method ran without spin, and its energy includes rev-vdW-DF2's change with spin, of -0.01 eV.", "CH3C(C)NC* on the clean face had the program's warning on its electronic state: unconfirmed state.", "The top has a moment, but r²SCAN+rVV10 would make the whole slab a magnet. So that method ran without spin, and its energy includes rev-vdW-DF2's change with spin, of -0.04 eV.", "The clean face's top has a moment, but r²SCAN+rVV10 would make the whole slab a magnet. So that method ran without spin, and its energy includes rev-vdW-DF2's change with spin, of -0.00 eV."]}, "run_times": ["a search for a fragment's layers with the learned potential PET-MAD (84 atoms): 1,362 s on 16 vCPUs (AMD EPYC).", "anneals by molecular dynamics, and relaxations with a learned potential, and not DFT (70 atoms): 102 s on one shared H100.", "relaxations with a learned potential, and not DFT (70 atoms): 1 s on one shared H100.", "rev-vdW-DF2 relaxation of a slab in our DFT code, 5 runs (70 atoms): 38 to 45 s each on 16 vCPUs (AMD EPYC).", "rev-vdW-DF2 single point on a slab in our DFT code, with a search for lower electronic states, 5 runs (70 to 81 atoms): 38 to 840 s each on 16 vCPUs (AMD EPYC, Intel Xeon).", "a search for a fragment's poses with the learned potential PET-MAD (75 atoms): 435 s on 16 vCPUs (AMD EPYC).", "a search for a step's saddles with the learned potential PET-MAD, 2 runs (75 to 81 atoms): 737 to 1,201 s each on 16 vCPUs (AMD EPYC, Intel Xeon).", "a search for a fragment's poses among spectators with the learned potential PET-MAD (81 atoms): 551 s on 16 vCPUs (Intel Xeon).", "rev-vdW-DF2 search for a saddle and its ends in our DFT code, with the learned potential PET-MAD choosing the steps (81 atoms): 835 s on 16 vCPUs (Intel Xeon).", "r²SCAN+rVV10 single point on a slab in our DFT code, with a search for lower electronic states, 2 runs (70 to 81 atoms): 111 to 124 s each on 16 vCPUs (AMD EPYC, Intel Xeon).", "optB88-vdW single point on a slab in our DFT code, with a search for lower electronic states, 2 runs (70 to 81 atoms): 92 to 1,535 s each on 16 vCPUs (AMD EPYC, Intel Xeon).", "RPBE single point on a slab in our DFT code, with a search for lower electronic states, 2 runs (70 to 81 atoms): 19 to 553 s each on 16 vCPUs (AMD EPYC).", "rev-vdW-DF2 force constants of an adsorbate by finite differences in our DFT code, 2 runs (81 atoms): 301 to 385 s each on 16 vCPUs (AMD EPYC)."]}